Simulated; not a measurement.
{"formula": "MgCd7Te8", "space_group": "F-43m", "property": "phonon-limited carrier mobility", "of": {"carriers": "electrons"}, "method": {"name": "Iterated Boltzmann equation with all phonons and electron–phonon matrix elements in PBEsol at the structure given, dipoles and quadrupoles included, on bands that our own script fitted to HSE06's, with spin–orbit coupling in the bands but not in the permittivities", "program": "ABINIT 10.8.3, and our DFT code for HSE06's bands", "known_error": "It leaves out defects, dopants and two-phonon scattering, and in our tests on ten mobilities it gave 0.7 to 3.2 times the measured value, and typically 1.7 times."}, "notes": ["The mobility is the ordered model's. Order can split the bands' edges, and scattering by disorder is left out, so the disordered alloy's may be several times lower.", "The permittivities are PBEsol's, with its gap widened by 0.93 eV, as much as HSE06 widens it between PBEsol's edges. 1/ε∞ − 1/ε₀, together with the polar phonons' energy, sets how strongly those of long wavelength scatter. The polar phonons that scatter most may lie below the highest. At shorter wavelengths the scattering keeps more of PBEsol's own screening.", "The remaining notes are on the crystal's structure and ground state.", "The gap in r²SCAN+rVV10 is typically 20 to 30% too narrow, by our tests.", "With spin–orbit coupling a gap in r²SCAN+rVV10 is usually too narrow, so it needn't be nearer the real one than the gap without."], "caution": "Some of these results are doubtful; see the notes after them.", "structure": {"cell": {"a": 13.013}, "sites": [["Mg", "4a", 0, 0, 0], ["Cd", "4b", 0.5, 0.5, 0.5], ["Cd", "24g", 0.0007, 0.25, 0.25], ["Te", "16e", 0.1236, 0.1236, 0.1236], ["Te", "16e", 0.625, 0.625, 0.625]], "relaxed_in": "r²SCAN+rVV10", "starting_structure": "an ordered model of a disordered alloy, made by putting other elements into a structure from the Materials Project or the Crystallography Open Database and relaxing it with the learned potential PET-OMat"}, "values": {"drift_mobility_300K_cm2_per_V_s": 1200, "weighted_mobility_300K_cm2_per_V_s": 43, "diffusion_coefficient_300K_cm2_per_s": 31, "momentum_relaxation_time_300K_fs": 79, "acoustic_branches_share_of_resistance_to_nearest_5_percent": 0, "conductivity_mass_300K_in_electron_masses": 0.12, "density_of_states_mass_of_all_valleys_300K_in_electron_masses": 0.11, "effective_density_of_states_300K_1e19_per_cm3": 0.092, "modelled_seebeck_coefficient_at_1e18_per_cm3_300K_microvolt_per_K": -200, "modelled_highest_power_factor_300K_microwatt_per_cm_K2": 8.1, "electronic_permittivity": 6.9, "static_permittivity": 9.8, "highest_phonon_energy_meV": 31}, "ground_state": {"method": "r²SCAN+rVV10", "program": "our DFT code", "energy_above_hull_meV_per_atom": 1, "magnetic_order": "none"}, "notes_on_the_results": {"notes": ["The electrons lie in one valley at Γ.", "The Seebeck coefficient and the power factor are from a model with these carriers alone, in which the conductivity is a power of the energy, fitted to the Boltzmann equation's solution. The power factor is the highest within the doping that the model covers, at about 2 × 10¹⁸ per cm³. The model leaves out scattering by dopants, screening by their carriers, and phonon drag. In our tests on 19 samples of seven crystals, within the doping that it covers, the model gave 0.3 to 1.4 times the measured Seebeck coefficients, and typically 0.8 times. It gave 1.2 to 6 times four measured power factors.", "With PBEsol's own bands (conductivity mass 0.07 mₑ) and electronic permittivity (8.5), the mobility would be about 2.9 times as high. With a third as many wavevectors for the carriers, the mobility is 4% higher.", "PBEsol's direct gap at the edge is only 0.53 eV, so it mixes the valence and conduction states too much, which tends to make the mobility too high.", "The remaining notes are on the crystal's structure and ground state.", "The ground state's band edges weren't searched for again with spin–orbit coupling, so its gap with that may be too wide."]}, "run_times": {"this_property": ["ABINIT, PBEsol search for band valleys with its ground state (16 atoms, bands with spin–orbit coupling): 3.6 h on 32 vCPUs (Intel Xeon).", "ABINIT, PBEsol DFPT electron–phonon coupling with its ground state and iterative Boltzmann mobilities (16 atoms, 2×2×2 q-mesh, k-meshes up to 66×66×66 near the band edge, bands with spin–orbit coupling): 15 h on 60 vCPUs (AMD EPYC)."]}}